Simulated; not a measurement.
{"material": "amorphous SiO₂/largely crystalline HfO₂ with an oxide layer of 75% Ca and 25% Ra", "family": "dipole layers between amorphous silica and largely crystalline hafnia", "design": {"dopant": "Ca", "codopant": "Ra", "share": 25}, "added_cations_1e14_per_cm2": {"Ca": 5.44, "Ra": 1.81}, "method": "Learned potentials made this structure. NEP89 quenched the two films, and PET-MAD relaxed them, and then, with every mass set to 25 u, melted the middle of the stack at 5000 K, held it at 3200 K for 4.5 ps, cooled it to 1400 K in 9 ps and then to 100 K, and relaxed it. r²SCAN at 500 eV (PAW, Γ point, dipole correction) then relaxed it for up to 12 steps, towards 0.12 eV/Å. Atoms tagged 0 stayed where the potentials put them, and those tagged 2 moved as one body. The undoped stacks' and crystalline oxides' values were calculated beforehand in the DFT code, with the same PAW files. A threshold shift is the vacuum step of a blank, which is the same stack with a layer of HfO₂, less this stack's.", "check_against_measurements": "This method missed its check: for six elements, differences between mean shifts were 0.32 V off, where 0.25 was allowed and predicting no change gives 0.44. That supports a large change's direction, and not its size. The other quantities are unchecked. No measured shift was compared for Ca. No measured shift was compared for Ra.", "limits": "There is no silicon channel, gate metal or fixed charge, and the layer was put at the interface by hand. The potentials have no explicit long-range electrostatics. PET-MAD's energies favour large dipoles more than r²SCAN's do, so it probably exaggerates differences between layers. The slab's free faces can set its gap. The melt's height is fixed by an assumed volume for each oxide, which the added thickness mostly repeats.", "note": "This is one small glass. Its step scatters from glass to glass by 0.6 to 1.2 V, depending on the layer, so only the mean of many is a prediction. A state's shares are as the DFT code divides it among the atoms, and another division would give other shares.", "zero_of_the_shifts": "The blank only adds HfO₂ to HfO₂, which should shift nothing, yet its vacuum step lies 0.26 ± 0.05 V from that of the stack with no layer, for an unknown cause. So the zero of these shifts is unsure by about that much, and those from the blank were mostly more negative than the measured ones.", "threshold_shift_of_all_cells_V": {"mean": -1.107, "standard_error": 0.083, "cells": 127, "mean_from_the_stack_with_no_layer": -0.846}, "r2SCAN": {"vacuum_step_hafnia_less_silica_eV": -2.204, "slab_gap_eV": 3.393, "highest_filled_state_shares": {"O": 0.94, "Si": 0.04, "Hf": 0.0, "Ca": 0.02, "Ra": 0.0}, "lowest_empty_state_shares": {"O": 0.4, "Si": 0.0, "Hf": 0.6, "Ca": 0.0, "Ra": 0.0}, "threshold_shift_V": 0.523, "largest_force_left_eV_per_angstrom": 0.093, "dopants": {"Ca": {"effective_coordination_number": 5.11, "oxygen_bond_angstrom": 2.391, "share_of_its_oxygens_on_Si": 0.43, "share_of_its_oxygens_on_Hf": 0.64}, "Ra": {"effective_coordination_number": 5.52, "oxygen_bond_angstrom": 2.786, "share_of_its_oxygens_on_Si": 0.27, "share_of_its_oxygens_on_Hf": 0.82}}, "Si_O_Si_bridges": 43, "oxygens_on_one_Si": 10, "O_O_bonds": 0}, "structure_from_the_learned_potentials": {"cell_angstrom": [10.5, 10.5, 29.0], "elements": "O O Si O O Si O Si Si O O O Si O O O O O O O O O O Si O O O O O Si Si O Si Si O O O O Si O O O O Si Si O Si Si Si O O Si Si O Si O O O Si O O O Si O Si O O Si O O O Si O O Hf O O O Hf O Hf O O O O O O Hf O O Hf O O O O O Hf O Hf O Hf O Hf O Hf Hf O Hf Hf Hf O Hf O O Hf O O Hf O Hf O Hf O O O O O O O O Hf Hf O Hf O O O O Hf O Hf O O O Ca Ra Ca Ca Ca Ca Ra O O Ca O O O O O O", "tags": "1011100100000111101111000110011001011110001000101000001011010010000110101212212112111221121111211222112222122221212121221122122111121112222112121111111111111111", "positions_angstrom": [[6.365, 6.967, 10.851], [4.267, 9.809, 8.734], [2.501, 2.691, 10.412], [8.974, 5.887, 13.236], [8.259, 3.292, 13.586], [1.011, 0.326, 6.687], [6.202, 9.382, 6.813], [7.102, 2.296, 12.904], [4.406, 6.244, 7.155], [1.91, 1.123, 5.585], [3.037, 5.492, 7.546], [6.726, 3.792, 5.126], [10.164, 8.204, 6.574], [1.169, 6.926, 10.023], [8.684, 0.881, 15.666], [1.647, 2.96, 15.302], [1.531, 2.131, 11.535], [7.624, 4.59, 7.544], [2.212, 9.436, 10.412], [7.465, 2.007, 11.376], [3.898, 3.437, 10.921], [3.104, 1.339, 9.713], [8.337, 10.475, 7.804], [10.288, 6.881, 9.115], [7.386, 8.302, 8.852], [1.908, 3.764, 9.295], [8.013, 8.941, 11.474], [5.408, 3.419, 7.407], [9.9, 5.67, 8.109], [1.779, 4.042, 14.083], [8.488, 10.471, 14.302], [10.489, 1.35, 7.392], [3.357, 1.663, 6.112], [2.146, 7.856, 10.961], [8.288, 2.269, 6.472], [1.522, 8.089, 12.444], [3.653, 7.254, 10.994], [3.14, 3.588, 13.331], [7.662, 7.87, 10.382], [9.252, 4.658, 5.622], [2.946, 2.609, 7.393], [0.332, 9.541, 5.961], [5.147, 7.95, 13.068], [2.288, 4.052, 7.721], [7.985, 3.82, 6.154], [8.599, 2.178, 9.108], [8.049, 3.071, 10.326], [4.647, 9.438, 7.193], [2.841, 10.365, 9.21], [0.233, 6.815, 5.939], [1.908, 10.267, 7.911], [6.268, 4.406, 8.397], [8.918, 1.454, 7.71], [4.84, 5.424, 5.79], [4.41, 3.875, 12.378], [10.433, 8.205, 8.188], [7.659, 9.088, 14.563], [6.73, 3.922, 9.851], [7.622, 9.087, 7.467], [9.09, 6.972, 10.235], [4.16, 0.255, 6.34], [5.475, 5.844, 8.364], [9.292, 4.397, 12.778], [4.175, 7.852, 6.946], [10.364, 5.351, 6.577], [8.543, 8.26, 6.414], [1.026, 4.237, 6.72], [5.062, 6.943, 11.801], [4.865, 5.432, 12.425], [4.233, 2.712, 5.196], [9.079, 4.019, 11.183], [5.255, 3.833, 5.811], [6.247, 6.917, 17.778], [6.624, 0.766, 23.814], [9.445, 9.603, 18.952], [6.627, 4.265, 23.824], [1.372, 0.764, 23.815], [1.287, 9.731, 18.012], [2.668, 9.506, 23.446], [5.838, 2.465, 18.156], [6.267, 5.986, 19.554], [9.394, 2.514, 22.055], [9.626, 8.516, 17.328], [8.412, 3.185, 17.294], [3.047, 2.774, 18.084], [9.065, 7.766, 23.867], [6.672, 6.012, 21.862], [4.384, 2.544, 19.548], [0.492, 3.048, 17.826], [6.669, 9.516, 21.857], [2.734, 5.894, 20.062], [7.769, 0.44, 18.613], [0.238, 8.268, 19.909], [4.822, 9.54, 18.297], [6.673, 2.522, 21.86], [2.507, 7.393, 16.702], [9.74, 4.566, 18.346], [1.42, 6.01, 21.862], [2.671, 2.51, 23.448], [6.624, 7.767, 23.816], [5.468, 9.58, 14.406], [5.505, 0.884, 20.289], [7.92, 9.512, 23.441], [4.14, 9.508, 22.055], [0.006, 0.764, 22.341], [7.921, 2.512, 23.445], [0.176, 0.682, 20.087], [7.921, 6.012, 23.447], [2.669, 6.007, 23.45], [0.006, 7.762, 22.341], [3.814, 7.76, 23.872], [6.275, 9.586, 19.676], [3.819, 4.258, 23.874], [10.19, 5.918, 16.941], [5.255, 7.76, 22.344], [1.224, 5.734, 18.824], [4.143, 6.01, 22.062], [7.151, 1.496, 17.007], [1.372, 7.759, 23.817], [0.009, 4.263, 22.345], [5.784, 0.56, 15.868], [1.985, 9.719, 19.853], [9.065, 0.76, 23.866], [9.392, 9.514, 22.049], [2.818, 3.921, 20.266], [3.813, 0.754, 23.868], [1.423, 2.52, 21.861], [2.853, 1.031, 19.911], [10.391, 3.902, 20.204], [2.795, 7.912, 19.362], [4.354, 7.721, 17.668], [5.26, 4.262, 22.349], [5.532, 4.176, 20.254], [1.361, 2.533, 19.593], [3.59, 10.13, 14.01], [4.145, 2.512, 22.061], [1.419, 9.511, 21.858], [9.068, 4.261, 23.868], [5.254, 0.76, 22.342], [8.014, 5.086, 19.256], [0.86, 7.559, 17.845], [1.376, 4.262, 23.823], [7.188, 0.817, 13.578], [9.393, 6.013, 22.058], [9.637, 8.015, 12.566], [3.092, 0.798, 16.379], [9.922, 2.739, 15.59], [2.987, 7.509, 14.316], [7.597, 2.809, 19.865], [2.25, 4.636, 16.902], [7.929, 6.809, 15.787], [0.273, 3.948, 13.373], [4.186, 5.817, 18.674], [1.602, 0.173, 12.548], [5.432, 7.748, 20.273], [5.638, 2.973, 13.008], [4.888, 8.241, 15.738], [7.962, 8.537, 19.592], [9.891, 10.27, 13.544], [2.073, 5.487, 14.709]]}, "structure_after_r2SCAN": {"cell_angstrom": [10.5, 10.5, 29.0], "elements": "O O Si O O Si O Si Si O O O Si O O O O O O O O O O Si O O O O O Si Si O Si Si O O O O Si O O O O Si Si O Si Si Si O O Si Si O Si O O O Si O O O Si O Si O O Si O O O Si O O Hf O O O Hf O Hf O O O O O O Hf O O Hf O O O O O Hf O Hf O Hf O Hf O Hf Hf O Hf Hf Hf O Hf O O Hf O O Hf O Hf O Hf O O O O O O O O Hf Hf O Hf O O O O Hf O Hf O O O Ca Ra Ca Ca Ca Ca Ra O O Ca O O O O O O", "tags": "1011100100000111101111000110011001011110001000101000001011010010000110101212212112111221121111211222112222122221212121221122122111121112222112121111111111111111", "positions_angstrom": [[6.313, 6.971, 10.857], [4.267, 9.809, 8.734], [2.451, 2.676, 10.415], [8.79, 5.855, 13.209], [8.228, 3.238, 13.54], [1.011, 0.326, 6.687], [6.202, 9.382, 6.813], [7.036, 2.264, 12.885], [4.406, 6.244, 7.155], [1.91, 1.123, 5.585], [3.037, 5.492, 7.546], [6.726, 3.792, 5.126], [10.164, 8.204, 6.574], [1.18, 6.871, 9.972], [8.326, 0.769, 15.821], [1.326, 2.882, 15.196], [1.461, 2.122, 11.523], [7.624, 4.59, 7.544], [2.195, 9.397, 10.39], [7.409, 1.965, 11.361], [3.836, 3.411, 10.954], [3.064, 1.32, 9.733], [8.337, 10.475, 7.804], [10.288, 6.881, 9.115], [7.386, 8.302, 8.852], [1.894, 3.754, 9.289], [7.977, 8.922, 11.475], [5.408, 3.419, 7.407], [9.9, 5.67, 8.109], [1.63, 3.986, 14.034], [8.204, 10.38, 14.429], [10.489, 1.35, 7.392], [3.357, 1.663, 6.112], [2.085, 7.827, 10.937], [8.288, 2.269, 6.472], [1.36, 8.06, 12.373], [3.578, 7.2, 11.011], [3.072, 3.599, 13.378], [7.635, 7.851, 10.379], [9.252, 4.658, 5.622], [2.946, 2.609, 7.393], [0.332, 9.541, 5.961], [5.019, 7.91, 13.065], [2.288, 4.052, 7.721], [7.985, 3.82, 6.154], [8.599, 2.178, 9.108], [7.988, 3.037, 10.313], [4.647, 9.438, 7.193], [2.834, 10.349, 9.213], [0.233, 6.815, 5.939], [1.908, 10.267, 7.911], [6.268, 4.406, 8.397], [8.918, 1.454, 7.71], [4.84, 5.424, 5.79], [4.338, 3.854, 12.408], [10.433, 8.205, 8.188], [7.28, 9.053, 14.594], [6.672, 3.885, 9.845], [7.622, 9.087, 7.467], [9.079, 6.968, 10.227], [4.16, 0.255, 6.34], [5.475, 5.844, 8.364], [9.2, 4.4, 12.722], [4.175, 7.852, 6.946], [10.364, 5.351, 6.577], [8.543, 8.26, 6.414], [1.026, 4.237, 6.72], [4.998, 6.91, 11.799], [4.839, 5.399, 12.432], [4.233, 2.712, 5.196], [8.987, 4.019, 11.14], [5.255, 3.833, 5.811], [5.608, 6.844, 17.671], [5.946, 0.748, 23.708], [8.811, 9.568, 18.794], [5.949, 4.247, 23.718], [0.695, 0.745, 23.709], [0.593, 9.718, 17.93], [1.99, 9.488, 23.34], [5.296, 2.445, 18.093], [5.644, 5.952, 19.434], [8.716, 2.495, 21.949], [8.981, 8.427, 17.219], [7.868, 3.213, 17.111], [2.458, 2.694, 17.996], [8.388, 7.747, 23.761], [5.994, 5.994, 21.756], [3.781, 2.508, 19.43], [-0.068, 3.065, 17.715], [5.991, 9.497, 21.751], [2.087, 5.876, 19.967], [7.172, 0.463, 18.58], [-0.429, 8.253, 19.813], [4.199, 9.524, 18.199], [5.995, 2.504, 21.754], [1.908, 7.451, 16.606], [9.135, 4.557, 18.219], [0.743, 5.991, 21.756], [1.993, 2.491, 23.342], [5.947, 7.748, 23.71], [5.114, 9.531, 14.389], [4.853, 0.85, 20.199], [7.242, 9.494, 23.335], [3.463, 9.49, 21.949], [-0.671, 0.745, 22.235], [7.243, 2.493, 23.339], [-0.476, 0.668, 20.002], [7.243, 5.994, 23.342], [1.992, 5.989, 23.344], [-0.672, 7.744, 22.236], [3.136, 7.741, 23.766], [5.65, 9.571, 19.576], [3.141, 4.24, 23.768], [9.633, 5.869, 16.801], [4.577, 7.742, 22.239], [0.572, 5.722, 18.75], [3.465, 5.992, 21.956], [6.652, 1.518, 16.934], [0.695, 7.741, 23.712], [-0.668, 4.245, 22.239], [5.359, 0.555, 15.769], [1.316, 9.698, 19.75], [8.388, 0.742, 23.76], [8.714, 9.495, 21.943], [2.163, 3.9, 20.152], [3.136, 0.736, 23.762], [0.745, 2.501, 21.755], [2.207, 0.994, 19.835], [9.724, 3.852, 20.092], [2.141, 7.89, 19.3], [3.752, 7.694, 17.587], [4.582, 4.244, 22.243], [4.871, 4.167, 20.157], [0.738, 2.495, 19.497], [3.268, 10.062, 13.869], [3.468, 2.494, 21.955], [0.741, 9.492, 21.752], [8.391, 4.242, 23.762], [4.577, 0.742, 22.236], [7.377, 5.04, 19.136], [0.224, 7.516, 17.717], [0.698, 4.244, 23.717], [7.064, 0.827, 13.606], [8.716, 5.994, 21.952], [9.49, 7.977, 12.669], [2.595, 0.661, 16.312], [9.579, 2.635, 15.559], [2.648, 7.471, 14.274], [7.008, 2.788, 19.797], [1.756, 4.576, 16.88], [7.303, 6.638, 15.613], [0.219, 4.028, 13.181], [3.509, 5.774, 18.548], [1.446, 0.145, 12.501], [4.776, 7.721, 20.156], [5.585, 2.969, 13.013], [4.379, 8.228, 15.69], [7.32, 8.518, 19.478], [9.66, 10.157, 13.765], [1.897, 5.41, 14.737]]}, "run_times": ["melt and quench of 2 cells with the learned potential PET-MAD, 64 runs (160 atoms): 3,443 to 6,582 s each on 4 vCPUs (AMD EPYC, Intel Xeon).", "r²SCAN relaxation, 127 runs (160 atoms): 231 to 2,718 s each on 16 vCPUs (AMD EPYC, Intel Xeon).", "HSE06 single point, 4 runs (160 atoms): 812 to 946 s each on 16 vCPUs (Intel Xeon)."]}